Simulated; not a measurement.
{"formula": "LuVO4", "space_group": "I4_1/amd", "property": "the optical frequencies, with the atoms that move in each", "method": {"name": "lattice dynamics at Γ, starting from the crystal as relaxed in rVV10", "program": "VASP 6.6.1", "run_in": "rVV10", "as_run": ["VASP calculated the vibrations at Γ from displacements in rVV10, for the relaxed crystal."], "in_general": "The harmonic frequencies at the zone centre of the primitive cell are calculated in the ground state's own method and magnetic order, for a metal or an insulator. They leave out the longitudinal shift, anharmonicity and the rest of the zone, so they can't show that a crystal is stable. Against 15 or more crystals' measurements, r²SCAN's and HSE06's highest frequency was typically 2 or 3% off, more if soft. Our DFT code gives the force constants, or VASP the forces on displaced atoms, from which our own scripts take them. The scripts impose the crystal's symmetry and the acoustic sum rule, and find the modes."}, "notes": ["VASP calculated the vibrations at Γ from displacements in rVV10, for the relaxed crystal."], "values": {"lowest_optical_vibration_at_Γ_in_cm⁻¹": 85, "highest_vibration_at_Γ_without_the_longitudinal_shift_in_cm⁻¹": 881}, "structure": {"origin_choice": 2, "cell": {"a": 7.09, "c": 6.296}, "sites": [["Lu", "4a", 0, 0.75, 0.125], ["V", "4b", 0, 0.25, 0.375], ["O", "16h", 0, 0.0625, 0.1998]], "relaxed_in": "rVV10", "starting_structure": "a measured one from the Crystallography Open Database"}, "notes_on_the_results": {"notes": ["Optical vibrations at Γ in cm⁻¹, each with the element that has the largest share of its kinetic energy: 85 (100% O), 103 (×2, 84% Lu), 110 (97% Lu), 151 (×2, 86% O), 175 (100% O), 178 (×2, 39% O), 182 (50% O), 234 (×2, 92% O), 250 (×2, 48% O), 254 (100% O), 260 (50% O), 304 (×2, 78% O), 339 (100% O), 364 (100% O), 378 (×2, 87% O), 433 (63% O), 435 (100% O), 474 (79% O), 769 (×2, 69% O), 799 (64% O), 811 (71% O), 823 (×2, 72% O), 864 (100% O), 881 (100% O). In a polar crystal these are the transverse frequencies.", "Each element's frequency in cm⁻¹, if one of its atoms moved in every primitive cell, all in step, with the other atoms held, as a root mean square over sites and directions: Lu 130, V 493 and O 487. The root mean square of all the frequencies at Γ, with the three acoustic ones as zero, is 449 cm⁻¹."]}, "run_times": {"this_calculation": ["VASP, rVV10 forces in one displaced cell for Γ phonons, 8 runs (12 atoms, 5×5×5 k-mesh): 2.2 to 4.2 min each on 16 vCPUs, summing to 22 min."]}}